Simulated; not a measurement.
{"defect": "interstitial H", "place": "5.7 Å into the amorphous Al₂O₃ from interface 2, monolayer MoS₂ over amorphous Al₂O₃", "stack": "amorphous Al₂O₃ on monolayer MoS₂", "series": ["interstitial H in a stack of amorphous Al₂O₃ on monolayer MoS₂, by its depth at interface 1, monolayer MoS₂ under amorphous Al₂O₃"], "model": "The clean cell has 210 atoms and is 12.7 × 11.0 Å in the plane. It repeats 6 Å of monolayer MoS₂ and 13 Å of amorphous Al₂O₃, with no vacuum. The periodic stack alternates unstrained monolayer MoS₂ with amorphous Al₂O₃, whose outermost O atoms are 11 Å apart, across van der Waals gaps. The oxide's faces have 2.9 hydroxyl groups per nm². The oxide was melted and quenched alone, between flat walls, on the learned potential NEP89, and then annealed on the learned potential PET-MAD, while a restraint kept the film from polarising along the normal. This one was chosen from 8 that r²SCAN+rVV10 relaxed, by their energies, gaps, built-in fields and odd coordinations. r²SCAN+rVV10 aged it by keeping whichever of 168 local disturbances lowered it, and relaxed its atoms and its period. It is one model of many possible local structures. The disorder of so small a cell leaves a built-in field of about 0.4 V/nm in the film, in HSE06, which shifts its levels with depth.", "method": "Plane-wave PAW DFT in our DFT code, with waves that fade out about a cutoff of 510 eV and end at 561, the one k-point (¼, ¼, ¼) and 0.01 eV of Gaussian smearing. The meta-GGA r²SCAN and the screened hybrid HSE06 each relaxed all the atoms, at a fixed lattice. In this stack r²SCAN has rVV10 and HSE06 has D3(BJ), and the others have no dispersion. In the model that corrects for periodic images, the sheet has its bulk crystal's permittivities over one layer's spacing, and a further 0.6 Å of vacuum, with smoothed edges, parts it from the insulator on each side. That width was fitted to the far atoms' potentials in 58 charged states of such stacks with glasses, and in five with h-BN. The learned potential PET-MAD, which knows no charge, relaxed 70 starts near this site and proposed 25 forms. Rough neutral single points, and then the relaxed states' orbitals, suggested which charges could be stable with the Fermi level between about -0.9 and 3.7 eV on HSE06's scale below. No charge past ±4 was tried, nor past ±2 in a cell that differs from the clean one only by an O atom or an added H. r²SCAN relaxed the likeliest forms, and some that were built by rule, with the charge +1, 0 or −1. In each charge that it held, it also relaxed any new form among the lowest two that another learned potential found from those forms and 32 or more distortions. That search had two rounds, whose starts and forms are counted together, repeats included. The second had more and other distortions, and handed up to twice as many forms to r²SCAN. HSE06 relaxed the lowest of them and further starts, with the charge +1, 0 or −1. Each charge's lowest state was then solved again, in every functional, with a free spin and a search for lower electronic states. A charge counts only if it stays at the defect. Its periodic images are removed by this study's own solution of Komsa and Pasquarello's model, with a Gaussian charge and a fitted dipole between layers of calculated permittivity, lined up at the far atoms. As a check, HSE06 relaxed each state again in a cell of twice the area, without that search. A layer's band edges are calculated apart, in the same functional on a k-mesh, and lined up by the potential at its inner atoms. They are the bulk material's, and lack a thin layer's confinement, though a monolayer's are those of the lone sheet. A crystal's have r²SCAN's shift from spin–orbit coupling, which nothing else has, and a glass's lie in the tails of its bands. No energy has vibrations or temperature.", "known_errors": "Against 10 measured levels of dangling bonds at Si and SiC under SiO₂, HSE06 was 0.58 eV off on average (28% of the gap). That failed our check, as it did no better between like cases than predicting no change. On Si its +1/0 levels were on average 0.31 eV too low (28%), and its 0/−1 levels 0.13 eV too high (12%). On SiC those of a C adatom over a second-layer C, which may not be the measured centre, were 2.01 eV too high (62%). Against 46 measured levels of main-group defects in bulk crystals, placed in the middle of such stacks' channels, HSE06 gave a value for 43, and was 0.13 eV off on average (7% of the gap). That missed our marks, but beat predicting no change between like cases. Against 24 measured levels of transition metals placed likewise, HSE06 was 0.18 eV off on average (13% of the gap). That passed our check. Against 9 measured levels in insulators, which are less surely assigned, HSE06 gave a value for 7, and was 0.54 eV off on average (8% of the insulator's calculated gap), mostly too low. That missed our marks, but beat predicting no change between like cases. Against 36 measured valence offsets at insulators, HSE06 was 0.73 eV off on average (36% of their size), mostly too low. That missed our marks, but beat predicting no change between like cases. HSE06's isotropic hyperfine couplings were a median of 22% from 9 measured ones. That missed our marks, but beat predicting no change between like cases. This stack's HSE06 barrier for holes from MoS₂ into amorphous Al₂O₃, as a mean over its interfaces, is 2.48 eV (75%) under one laboratory's measurement, which was probably on sapphire. A 4×4 k-mesh moved r²SCAN's formation energies of seven defects by up to 0.03 eV (about 1%) in a stack on Si that is 12 Å wide, and a Si vacancy's by 0.18 eV (about 5%) in one of 11 Å. The search for forms had one round unless the method says two, and it can miss a lower one, above all in a glass. After one round, a harder search put some charge over 0.1 eV lower in r²SCAN in 18 of 70 random defects, by 0.55 eV on average (19% of those formation energies) and up to 1.3. After two, a third round did so in 8 of 50 others, by 0.47 eV on average (23% of those formation energies) and up to 1.0. A state with fewer than two unpaired electrons had our DFT code's light search for lower electronic states, and its standard one lowered none of 180 such states. In 139 defects, VASP's r²SCAN levels on the same structures differed by 0.02 eV on average (0.8% of the first layer's HSE06 gap).", "notes": ["The defect may have further levels in its own layer's wider gap, since a charge whose orbital lies in the bands of monolayer MoS₂ can't be kept on it here.", "In charge +1 it lies 6.0 Å into the amorphous Al₂O₃ from interface 1, monolayer MoS₂ under amorphous Al₂O₃.", "At a level outside the gap of monolayer MoS₂, one of the two charges would in time give its carrier to those bands. It stays at the defect here, since this thin cell's gap is wider or its own atoms hold it."], "conventions": "Edges, levels and orbitals count from each functional's own valence edge of monolayer MoS₂, where that layer comes nearest to the defect. A formation energy has the Fermi level there, and exchanges atoms with H₂ molecules. Atoms keep their numbers in the clean stack. The near atoms' places count from the defect's centre, with z across the layers. Each is at its periodic image nearest that, so a bond may cross the cell's edge. An IAO charge is an atom's charge in our DFT code's intrinsic atomic orbitals. A distortion leaves out any shift of the whole sheet against the film.", "band_edges_eV": {"HSE06": {"monolayer MoS₂": {"valence": 0.0, "conduction": 2.12}, "amorphous Al₂O₃": {"valence": -0.87, "conduction": 4.57}}, "HISS": {"monolayer MoS₂": {"valence": 0.0, "conduction": 2.14}, "amorphous Al₂O₃": {"valence": -1.4, "conduction": 5.11}}, "TASK": {"monolayer MoS₂": {"valence": 0.0, "conduction": 1.76}, "amorphous Al₂O₃": {"valence": -0.34, "conduction": 5.78}}, "r²SCAN": {"monolayer MoS₂": {"valence": 0.0, "conduction": 1.73}, "amorphous Al₂O₃": {"valence": -0.37, "conduction": 3.92}}}, "lowest held charges as the Fermi level rises through the gap of monolayer MoS₂": {"HSE06": ["+1"], "HISS": ["+1"], "TASK": ["+1"], "r²SCAN": ["+1"]}, "charge_transition_levels": [{"charges": "+1/0", "eV": {"HSE06": 4.54, "HISS": 4.83, "TASK": 4.2, "r²SCAN": 3.94}, "against monolayer MoS₂": {"over the conduction edge": ["HSE06", "HISS", "TASK", "r²SCAN"]}, "in_HSE06": {"both_charges_can_be_the_lowest": false, "note": "The two charges differ in their bonds, so the distortion and any relaxation energy include that rebonding, which may have a barrier.", "from the edges of monolayer MoS₂, eV": {"over_valence": 4.54, "under_conduction": -2.42}, "from the edges of amorphous Al₂O₃, eV": {"over_valence": 5.41, "under_conduction": 0.03}, "eV in a cell of twice the area": 4.58}}, {"charges": "+1/−1", "eV": {"HSE06": 2.44, "HISS": 2.64, "TASK": 2.01, "r²SCAN": 2.04}, "against monolayer MoS₂": {"over the conduction edge": ["HSE06", "HISS", "TASK", "r²SCAN"]}, "in_HSE06": {"both_charges_can_be_the_lowest": true, "note": "The two charges differ in their bonds, so the distortion and any relaxation energy include that rebonding, which may have a barrier.", "from the edges of monolayer MoS₂, eV": {"over_valence": 2.44, "under_conduction": -0.32}, "from the edges of amorphous Al₂O₃, eV": {"over_valence": 3.31, "under_conduction": 2.13}, "eV in a cell of twice the area": 2.47}}, {"charges": "0/−1", "eV": {"HSE06": 0.33, "HISS": 0.44, "TASK": -0.18, "r²SCAN": 0.14}, "against monolayer MoS₂": {"in the gap": ["HSE06", "HISS", "r²SCAN"], "under the valence edge": ["TASK"]}, "in_HSE06": {"both_charges_can_be_the_lowest": false, "mass_weighted_distortion_angstrom_root_u": 5.0, "note": "The two charges differ in their bonds, so the distortion and any relaxation energy include that rebonding, which may have a barrier.", "from the edges of monolayer MoS₂, eV": {"over_valence": 0.33, "under_conduction": 1.79}, "from the edges of amorphous Al₂O₃, eV": {"over_valence": 1.2, "under_conduction": 4.24}, "eV in a cell of twice the area": 0.37}}], "U = E(q+1) + E(q−1) − 2E(q), in eV, by q": {"0": {"HSE06": -4.21, "HISS": -4.39, "TASK": -4.39, "r²SCAN": -3.8}}, "charge_states": [{"charge": "+1", "formation_energy_eV": {"HSE06": -2.31, "HISS": -2.42, "r²SCAN": -1.84}, "in_HSE06": {"net_spin_moment_mu_B": 0, "atoms": [{"atom": "H211", "bonds_angstrom": {"O135": 0.964}, "iao_charge": 0.37}, {"atom": "Al108", "bonds_angstrom": {"O178": 1.72, "O183": 1.759, "O184": 1.841, "O137": 1.857, "O116": 1.914}, "iao_charge": 1.31, "iao_charge_in_the_clean_stack": 1.26}, {"atom": "O135", "bonds_angstrom": {"H211": 0.964, "Al61": 1.816, "Al87": 2.012}, "bond_angles_degrees": [94.2, 96.1, 141.0], "iao_charge": -0.75, "iao_charge_in_the_clean_stack": -0.92}], "new_bonds_angstrom": {"O135–H211": 0.96}, "broken_bonds_angstrom": {"Al108–O135": 2.72}, "largest_move_of_a_host_atom_angstrom": {"within 5 Å": 0.43, "beyond": 0.19}, "included_correction_for_periodic_images_eV": 0.14, "near_atoms_angstrom": {"Al79": [-1.05, -1.4, -0.85], "O150": [0.24, -0.65, -1.87], "O156": [-0.38, 1.09, 2.21], "O151": [-0.08, 2.53, -0.12], "O114": [2.15, 0.97, 0.99], "Al89": [-1.67, -0.17, 2.0], "O112": [-2.1, -1.39, 0.67], "O128": [0.04, -2.67, 0.16], "O147": [-2.12, -0.08, -1.64], "Al66": [1.65, 2.3, -0.04], "O175": [2.48, -1.4, -0.63], "O133": [-2.5, 1.22, 0.89], "Al62": [-1.26, 2.41, 1.18], "Al95": [1.35, 1.0, 2.56], "O138": [-0.56, -1.54, 2.63], "Al65": [1.91, -0.99, -2.31], "H211": [-1.37, 2.21, -1.82], "O135": [-1.42, 3.05, -2.29], "Al61": [-0.71, 4.06, -0.96], "O116": [1.08, 4.15, -1.8], "Al87": [-3.18, 2.62, -3.17], "O183": [0.79, 3.58, -4.22], "O184": [-1.05, -5.44, -2.11], "Al108": [0.22, 4.97, -3.31], "O178": [1.13, -4.66, -3.85], "O137": [-1.05, 5.18, -4.65]}}, "change of HSE06's formation energy in a cell of twice the area, eV": -0.04, "higher_forms_without_the_electronic_search": {"r²SCAN": [{"eV_higher": 0.72, "net_spin_moment_mu_B": 0, "new_bonds_angstrom": {"O133–H211": 0.99}, "broken_bonds_angstrom": {"Al68–O133": 2.72}}, {"eV_higher": 0.77, "net_spin_moment_mu_B": 0, "new_bonds_angstrom": {"Al58–O141": 2.11, "O147–H211": 0.98}, "broken_bonds_angstrom": {"Al100–O112": 2.59}}, {"eV_higher": 0.8, "net_spin_moment_mu_B": 0, "new_bonds_angstrom": {"Al61–O133": 1.87, "Al66–O133": 1.74, "Al89–O151": 1.95, "O151–H211": 1.0}, "broken_bonds_angstrom": {"Al61–O151": 3.65, "Al66–O151": 4.1, "Al68–O133": 5.11, "Al89–O133": 3.79, "Al100–O145": 2.48}}, {"eV_higher": 1.08, "net_spin_moment_mu_B": 0, "new_bonds_angstrom": {"O133–H211": 0.97}, "broken_bonds_angstrom": {"Al68–O133": 2.88, "Al68–O145": 2.63}}, {"eV_higher": 1.22, "net_spin_moment_mu_B": 0, "new_bonds_angstrom": {"O151–H211": 0.98}}, {"eV_higher": 1.95, "net_spin_moment_mu_B": 0, "new_bonds_angstrom": {"Al60–O147": 2.15, "Al62–O179": 2.11, "Al79–O133": 1.85, "O133–H211": 0.97}, "broken_bonds_angstrom": {"Al62–O133": 2.59, "Al68–O133": 3.86, "Al100–O145": 2.76}}]}}, {"charge": "0", "formation_energy_eV": {"HSE06": 2.23, "HISS": 2.41, "r²SCAN": 2.1}, "in_HSE06": {"net_spin_moment_mu_B": 1, "atoms": [{"atom": "H211", "bonds_angstrom": {"Al79": 1.911}, "iao_charge": 0.07}], "new_bonds_angstrom": {"Al79–H211": 1.91}, "largest_move_of_a_host_atom_angstrom": {"within 5 Å": 0.12, "beyond": 0.22}, "hirshfeld_spins": {"H211": 0.46, "O150": 0.18, "Al79": 0.1}, "hyperfine_couplings_MHz": [{"atom": "H211", "isotope": "H-1", "isotropic": 1164.2, "principal_values": [1155.2, 1160.4, 1176.9]}, {"atom": "O150", "isotope": "O-17", "isotropic": -78.7, "principal_values": [-143.1, -46.7, -46.2]}, {"atom": "Al79", "isotope": "Al-27", "isotropic": -19.2, "principal_values": [-24.5, -24.0, -9.2]}, {"atom": "O112", "isotope": "O-17", "isotropic": -6.6, "principal_values": [-15.9, -2.0, -2.0]}], "localised_orbitals": [{"eV": 2.44, "spin": "down", "filling": 0.0, "share_on_the_near_atoms": 0.94, "largest_shares": {"H211": 0.55, "O150": 0.16}}], "included_correction_for_periodic_images_eV": 0.0, "near_atoms_angstrom": {"H211": [0.0, 0.0, 0.0], "Al79": [-1.09, -1.35, -0.79], "O150": [0.23, -0.63, -1.85], "O151": [-0.1, 2.52, -0.14], "O114": [2.14, 1.0, 0.99], "Al89": [-1.67, -0.14, 1.99], "O156": [-0.39, 1.14, 2.31], "O128": [0.01, -2.65, 0.2], "O147": [-2.17, -0.11, -1.64], "O112": [-2.23, -1.43, 0.72], "Al66": [1.63, 2.34, -0.07], "O175": [2.47, -1.38, -0.62], "O133": [-2.48, 1.21, 0.93], "Al62": [-1.27, 2.44, 1.15], "Al95": [1.35, 1.02, 2.56], "O138": [-0.56, -1.51, 2.62], "Al65": [1.91, -0.98, -2.31]}}, "change of HSE06's formation energy in a cell of twice the area, eV": 0.0}, {"charge": "−1", "formation_energy_eV": {"HSE06": 2.56, "HISS": 2.86, "r²SCAN": 2.24}, "in_HSE06": {"net_spin_moment_mu_B": 0, "atoms": [{"atom": "H211", "bonds_angstrom": {"Al79": 1.654, "Al89": 1.733}, "bond_angles_degrees": [110.3], "iao_charge": -0.26}, {"atom": "Al99", "bonds_angstrom": {"O154": 1.742, "O122": 1.76, "O129": 1.765, "O184": 1.783}, "bond_angles_degrees": [99.1, 100.5, 104.8, 114.7, 114.9, 118.9], "iao_charge": 1.35, "iao_charge_in_the_clean_stack": 1.33}, {"atom": "O137", "bonds_angstrom": {"Al108": 1.89, "Al105": 1.915, "Al64": 2.068, "Al102": 2.145}, "bond_angles_degrees": [87.4, 88.7, 89.2, 89.4, 134.5, 138.0], "iao_charge": -0.88, "iao_charge_in_the_clean_stack": -0.88}, {"atom": "Al100", "bonds_angstrom": {"O157": 1.738, "O170": 1.763, "O166": 1.779, "O112": 1.922}, "bond_angles_degrees": [85.1, 89.7, 108.0, 108.2, 123.1, 135.5], "iao_charge": 1.34, "iao_charge_in_the_clean_stack": 1.35}, {"atom": "O145", "bonds_angstrom": {"Al75": 1.839, "Al78": 1.892, "Al68": 1.911}, "bond_angles_degrees": [95.6, 107.8, 140.0], "iao_charge": -0.87, "iao_charge_in_the_clean_stack": -0.83}], "new_bonds_angstrom": {"Al79–H211": 1.65, "Al89–H211": 1.73}, "broken_bonds_angstrom": {"Al99–O137": 2.47, "Al100–O145": 2.69}, "largest_move_of_a_host_atom_angstrom": {"within 5 Å": 0.56, "beyond": 0.58}, "included_correction_for_periodic_images_eV": 0.11, "near_atoms_angstrom": {"H211": [-0.52, -0.19, 0.45], "Al79": [-1.02, -1.24, -0.73], "O150": [0.23, -0.61, -1.92], "Al89": [-1.65, -0.17, 1.76], "O114": [2.08, 1.01, 0.96], "O151": [-0.13, 2.54, -0.14], "O128": [-0.01, -2.66, 0.21], "O156": [-0.5, 1.21, 2.36], "O147": [-2.21, -0.12, -1.68], "Al66": [1.59, 2.35, -0.09], "O175": [2.45, -1.36, -0.64], "O133": [-2.56, 1.21, 0.79], "Al95": [1.26, 1.02, 2.51], "Al62": [-1.35, 2.43, 1.11], "O112": [-2.48, -1.62, 0.73], "O138": [-0.65, -1.54, 2.6], "Al65": [1.89, -0.95, -2.34], "Al75": [-3.69, 0.67, -0.95], "O157": [-3.31, -0.15, 2.69], "Al100": [-3.98, -1.57, 1.94], "Al68": [-4.28, 1.23, 1.97], "O145": [-4.94, 0.39, 0.38], "O166": [-3.22, -3.0, 2.69], "O184": [-1.08, -5.24, -2.12], "Al108": [0.01, 4.85, -3.33], "Al78": [5.92, 0.71, 0.74], "O154": [-2.64, -3.59, -4.03], "O170": [-5.71, -1.87, 1.82], "O122": [-3.72, -4.82, -1.8], "Al99": [-2.56, -5.06, -3.1], "O129": [-3.24, 4.5, -3.88], "Al105": [-0.13, 3.8, -5.78], "Al102": [0.64, -4.47, -5.48], "O137": [-0.99, 5.26, -4.88], "Al64": [-2.81, 4.62, -5.64]}}, "change of HSE06's formation energy in a cell of twice the area, eV": 0.04, "higher_forms_without_the_electronic_search": {"r²SCAN": [{"eV_higher": 0.84, "net_spin_moment_mu_B": 0, "new_bonds_angstrom": {"Al56–O145": 1.8, "Al75–H211": 1.75, "Al78–H211": 1.9, "Al86–O170": 1.98, "Al92–O201": 1.85}, "broken_bonds_angstrom": {"Al56–O170": 3.0, "Al68–O145": 3.21, "Al75–O145": 3.28, "Al81–O201": 2.76, "Al99–O137": 2.5, "Al100–O112": 3.03}}, {"eV_higher": 1.09, "net_spin_moment_mu_B": 0, "new_bonds_angstrom": {"Al99–O135": 2.14, "Al100–H211": 1.64}, "broken_bonds_angstrom": {"Al100–O145": 2.67}}, {"eV_higher": 1.27, "net_spin_moment_mu_B": 0, "new_bonds_angstrom": {"Al76–H211": 1.78, "Al99–O135": 2.02, "Al103–H211": 1.78}}, {"eV_higher": 3.21, "net_spin_moment_mu_B": 0, "new_bonds_angstrom": {"Al61–H211": 1.76, "Al62–H211": 1.63}, "broken_bonds_angstrom": {"Al61–O116": 2.41, "Al61–O184": 2.52, "Al62–O200": 2.97, "Al73–O190": 2.51}}]}}], "agreement_of_the_functionals": {"formation_energies_of_one_sign": "3 of 3"}, "run_times": ["r²SCAN relaxation in our DFT code, 31 runs (210 to 211 atoms): 71 to 1,144 s each on 16 vCPUs (AMD EPYC, AMD EPYC 9755, Intel Xeon).", "search of the defect's forms with the learned potential PET-MAD, 2 runs (211 atoms): 343 to 440 s each on 16 vCPUs (AMD EPYC, Intel Xeon).", "r²SCAN single point with a search for lower states in our DFT code, 5 runs (210 to 211 atoms): 206 to 377 s each on 16 vCPUs (AMD EPYC, Intel Xeon).", "r²SCAN rough single points on the proposed forms in our DFT code, 7 runs (211 atoms): 34 to 159 s each on 16 vCPUs (AMD EPYC, Intel Xeon, Intel Xeon 6975P-C).", "relaxations with a learned potential, and not DFT, 6 runs (211 atoms): 8 to 23 s each on one shared H100.", "HSE06 relaxation in our DFT code, 4 runs (210 to 211 atoms): 489 to 1,598 s each on 16 vCPUs (AMD EPYC, AMD EPYC 9755, Intel Xeon).", "HSE06 single point with a search for lower states in our DFT code (210 atoms): 40 s on one H200.", "HSE06 single point with a search for lower states in our DFT code, 3 runs (211 atoms): 1,164 to 2,512 s each on 16 vCPUs (AMD EPYC, Intel Xeon, Intel Xeon 6975P-C).", "HISS single point with a search for lower states in our DFT code, 3 runs (211 atoms): 830 to 1,871 s each on 16 vCPUs (AMD EPYC, Intel Xeon, Intel Xeon 6975P-C).", "HISS single point with a search for lower states in our DFT code (210 atoms): 93 s on one H200.", "TASK single point with a search for lower states in our DFT code, 4 runs (210 to 211 atoms): 197 to 404 s each on 16 vCPUs (AMD EPYC).", "HSE06 relaxation in our DFT code (420 atoms): 94 s on one H200.", "HSE06 relaxation in our DFT code, 3 runs (421 atoms): 896 to 1,769 s each on 32 vCPUs (AMD EPYC, Intel Xeon)."]}